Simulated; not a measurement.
{"series": "Core levels after adsorption of the compounds MCl3 on hydroxylated wurtzite ZnO(0001), with 5.6 bridging OH per nm²", "what_changes": "the central atom M", "about": "These values are gathered from the members' own records, and the series may have further members that aren't given here. A pair of members is compared in the methods that have both. The methods disagree on it if two put it in opposite orders, each by more than any stated margin, and it's otherwise too close to tell if one is within that margin. Signs are counted likewise. A percentage is null where the mean size is within the margin. Agreement between methods doesn't show that they're right.", "quantities": [{"quantity": "shift of the named atom's line from the free molecule's, in eV", "methods_and_checks": ["Plane-wave PAW DFT in VASP 6.6.1, as the difference of total energies with and without a core hole, corrected on a surface for the hole's periodic images. Each functional takes the same structure, which r²SCAN+rVV10 in our DFT code relaxed, mostly from a learned potential's proposal. Each element's binding energies are tied to one measured line, so the functionals' agreement on their size shows little, and it's their changes between members that test them. The runs have a frozen core, and on our test molecules r²SCAN's 2p shifts of Al, Si, P and S were on average 6 to 7% larger than all-electron PySCF's, by up to 0.6 eV, and some metals' were off by as large a share or more. A small shift whose initial- and final-state parts nearly cancel can be off by a larger one. A member with unlike atoms of an element gives the sort that its note names. Unless the quantity names an element, that atom can be of another element from one member to the next, as the one that binds comes first. Outside metals each face has its own zero, its vacuum level, so a change of binding energy between faces includes that of their potentials, and spectra wouldn't show it as it stands. Members can differ in their site and coverage, and their own records have the known errors."], "members": [{"member": "BCl3", "note": "1s of B in BCl3, bonded to 3 Cl, and to O of the surface; counted from free BCl3's B bonded to 3 Cl; its own record has a doubt; its sort is unchecked against measurements", "r²SCAN": -4.6, "HSE06": -4.65, "PBEsol": -4.56}, {"member": "AlCl3", "note": "2p3/2 of Al in AlCl3, bonded to 3 Cl, and to 2 O of the surface; counted from free AlCl3's Al bonded to 3 Cl; its own record has a doubt; its sort is unchecked against measurements", "r²SCAN": -4.75, "HSE06": -4.8, "PBEsol": -4.76}], "agreement": {"margin": 0.1, "all methods": {"on_each_member's_sign": {"agree": 2, "disagree": 0}, "on_each_pair's_order": {"agree": 1, "disagree": 0}}, "HSE06 against r²SCAN": {"on_each_member's_sign": {"agree": 2, "disagree": 0}, "on_each_pair's_order": {"agree": 1, "disagree": 0}, "mean_difference": -0.05, "mean_absolute_difference_as_percent_of_the_mean_size": 1.1, "mean_absolute_difference_in_changes_between_members_as_percent_of_their_mean_size": 0.0}, "PBEsol against r²SCAN": {"on_each_member's_sign": {"agree": 2, "disagree": 0}, "on_each_pair's_order": {"agree": 1, "disagree": 0}, "mean_difference": 0.015, "mean_absolute_difference_as_percent_of_the_mean_size": 0.5, "mean_absolute_difference_in_changes_between_members_as_percent_of_their_mean_size": 33.3}}}, {"quantity": "Cl 2p3/2 binding energy from the clean face's vacuum level, in eV", "methods_and_checks": ["Plane-wave PAW DFT in VASP 6.6.1, as the difference of total energies with and without a core hole, corrected on a surface for the hole's periodic images. Each functional takes the same structure, which r²SCAN+rVV10 in our DFT code relaxed, mostly from a learned potential's proposal. Each element's binding energies are tied to one measured line, so the functionals' agreement on their size shows little, and it's their changes between members that test them. The runs have a frozen core, and on our test molecules r²SCAN's 2p shifts of Al, Si, P and S were on average 6 to 7% larger than all-electron PySCF's, by up to 0.6 eV, and some metals' were off by as large a share or more. A small shift whose initial- and final-state parts nearly cancel can be off by a larger one. A member with unlike atoms of an element gives the sort that its note names. Unless the quantity names an element, that atom can be of another element from one member to the next, as the one that binds comes first. Outside metals each face has its own zero, its vacuum level, so a change of binding energy between faces includes that of their potentials, and spectra wouldn't show it as it stands. Members can differ in their site and coverage, and their own records have the known errors."], "members": [{"member": "BCl3", "note": "2p3/2 of Cl in BCl3, bonded to B, and to Zn of the surface; its own record has a doubt; its sort is unchecked against measurements", "r²SCAN": 201.7, "HSE06": 201.65, "PBEsol": 201.74}, {"member": "AlCl3", "note": "2p3/2 of Cl in AlCl3, bonded to Al, and to Zn of the surface; the mean of 1 at 201.35 and 1 at 202.11 in r²SCAN; its own record has a doubt; its sort is unchecked against measurements", "r²SCAN": 201.73, "HSE06": 201.69, "PBEsol": 201.78}], "agreement": {"margin": 0.1, "all methods": {"on_each_member's_sign": {"agree": 2, "disagree": 0}, "on_each_pair's_order": {"agree": 0, "disagree": 0, "too_close_to_tell": 1}}, "HSE06 against r²SCAN": {"on_each_member's_sign": {"agree": 2, "disagree": 0}, "on_each_pair's_order": {"agree": 0, "disagree": 0, "too_close_to_tell": 1}, "mean_difference": -0.045, "mean_absolute_difference_as_percent_of_the_mean_size": 0.0, "mean_absolute_difference_in_changes_between_members_as_percent_of_their_mean_size": null}, "PBEsol against r²SCAN": {"on_each_member's_sign": {"agree": 2, "disagree": 0}, "on_each_pair's_order": {"agree": 0, "disagree": 0, "too_close_to_tell": 1}, "mean_difference": 0.045, "mean_absolute_difference_as_percent_of_the_mean_size": 0.0, "mean_absolute_difference_in_changes_between_members_as_percent_of_their_mean_size": null}}}, {"quantity": "shift from the substrate's own line, of a surface atom that the species has changed, in eV", "methods_and_checks": ["Plane-wave PAW DFT in VASP 6.6.1, as the difference of total energies with and without a core hole, corrected on a surface for the hole's periodic images. Each functional takes the same structure, which r²SCAN+rVV10 in our DFT code relaxed, mostly from a learned potential's proposal. Each element's binding energies are tied to one measured line, so the functionals' agreement on their size shows little, and it's their changes between members that test them. The runs have a frozen core, and on our test molecules r²SCAN's 2p shifts of Al, Si, P and S were on average 6 to 7% larger than all-electron PySCF's, by up to 0.6 eV, and some metals' were off by as large a share or more. A small shift whose initial- and final-state parts nearly cancel can be off by a larger one. A member with unlike atoms of an element gives the sort that its note names. Unless the quantity names an element, that atom can be of another element from one member to the next, as the one that binds comes first. Outside metals each face has its own zero, its vacuum level, so a change of binding energy between faces includes that of their potentials, and spectra wouldn't show it as it stands. Members can differ in their site and coverage, and their own records have the known errors."], "members": [{"member": "BCl3", "note": "2p3/2 of surface Zn bonded to 4 O, and to Cl of the species; its own record has a doubt; its sort is unchecked against measurements. Its polar slab has a field that, by a PBEsol test of one ending, lowers the top's lines against the substrate's own by roughly 0.2 eV, which can be most of a shift.", "r²SCAN": 0.06, "HSE06": 0.08, "PBEsol": -0.04}, {"member": "AlCl3", "note": "2p3/2 of surface Zn bonded to 3 O, and to Cl of the species; its own record has a doubt; its sort is unchecked against measurements. Its polar slab has a field that, by a PBEsol test of one ending, lowers the top's lines against the substrate's own by roughly 0.2 eV, which can be most of a shift.", "r²SCAN": 0.54, "HSE06": 0.6, "PBEsol": 0.46}], "agreement": {"margin": 0.1, "all methods": {"on_each_member's_sign": {"agree": 1, "disagree": 0, "too_close_to_tell": 1}, "on_each_pair's_order": {"agree": 1, "disagree": 0}}, "HSE06 against r²SCAN": {"on_each_member's_sign": {"agree": 1, "disagree": 0, "too_close_to_tell": 1}, "on_each_pair's_order": {"agree": 1, "disagree": 0}, "mean_difference": 0.04, "mean_absolute_difference_as_percent_of_the_mean_size": 13.3, "mean_absolute_difference_in_changes_between_members_as_percent_of_their_mean_size": 8.3}, "PBEsol against r²SCAN": {"on_each_member's_sign": {"agree": 1, "disagree": 0, "too_close_to_tell": 1}, "on_each_pair's_order": {"agree": 1, "disagree": 0}, "mean_difference": -0.09, "mean_absolute_difference_as_percent_of_the_mean_size": 30.0, "mean_absolute_difference_in_changes_between_members_as_percent_of_their_mean_size": 4.2}}}]}